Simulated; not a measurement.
{"formula": "AgCrGeS3", "space_group": "Cmcm", "property": "effective masses", "method": {"name": "r²SCAN without spin–orbit coupling or phonons, as the bare bands' conductivity masses, averaged over each edge's carriers at 300 K", "program": "The DFT code and BoltzTraP2 26.3.1", "known_error": "We have no test on magnets, whose masses depend strongly on the functional."}, "notes": ["A carrier's mass is the harmonic mean over directions.", "The distance to the next band is the least at one k-point, among the states within 0.1 eV of the edge.", "The moments are held in their order, which a real crystal may have lost at 300 K. Another order, even of nearly the same energy, can halve or double a heavy mass.", "Coordinates of k are in the reciprocal axes of the conventional cell.", "The remaining notes are on the crystal's structure and ground state.", "r²SCAN can choose the wrong magnetic order, or give one to a crystal that really has none."], "caution": "Some of these results are doubtful; see the notes after them.", "structure": {"cell": {"a": 3.492, "b": 14.06, "c": 9.545}, "sites": [["Ag", "4c", 0, 0.3126, 0.25], ["Cr", "4a", 0, 0, 0], ["Ge", "4c", 0, 0.6582, 0.25], ["S", "4c", 0, 0.0411, 0.25], ["S", "8f", 0, 0.3838, 0.0173]], "relaxed_in": "r²SCAN", "starting_structure": "a calculated one from the Open Quantum Materials Database"}, "values": {"electron_mass_mₑ": 1.2, "electron_masses_by_direction_mₑ": {"along b": 1.2, "along c": 1.2, "along a": 1.2}, "electron_density_of_states_mass_mₑ": 3.5, "effective_density_of_conduction_states_at_300_K_per_cm3": 1.6e+20, "conduction_bottom_at": "near k = (0.36, 1, 0.06)", "distance_to_the_next_conduction_band_of_its_spin_eV": 0.01, "hole_mass_mₑ": 1.6, "hole_masses_by_direction_mₑ": {"along b": 1.1, "along c": 1.5, "along a": 2.8}, "hole_density_of_states_mass_mₑ": 2.8, "effective_density_of_valence_states_at_300_K_per_cm3": 1.2e+20, "valence_top_at": "near k = (0.11, 1, 0.5)", "distance_to_the_next_valence_band_of_its_spin_eV": 0.43}, "ground_state": {"method": "r²SCAN", "program": "dft", "energy_above_hull_meV_per_atom": 70, "magnetic_order": "antiferromagnetic"}, "notes_on_the_results": {"notes": ["HSE06 puts the valence top near k = (0.17, 1, 0), so the holes' masses may differ from these.", "The remaining notes are on the crystal's structure and ground state.", "In rougher runs, whose k-points may differ, another magnetic order lies only 2.2 meV per Cr above the one that is given, and has a gap in r²SCAN that is about 0.4 eV narrower.", "Without a U, the gap in r²SCAN of a compound with moments on an open d shell can be several times too narrow."]}, "run_times": {"this_property": ["r²SCAN single point with band energies, 7 runs (12 atoms, 180 k-points, spin-polarised): from 12 s (bands at 2 k-points) to 29 s (bands at 320 k-points) on 16 vCPUs (AMD EPYC), summing to 2.6 min.", "BoltzTraP2, band interpolation and Boltzmann transport (12 atoms, 10 bands, 641 irreducible k-points): 47 s on 4 vCPUs (AMD EPYC).", "Together these used 46 vCPU-minutes."]}}